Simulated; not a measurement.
{"title": "Electromigration barriers: the Si adatom on TiSi2(100)", "crystal": {"formula": "TiSi2", "structure": "C54", "space group": "Fddd (70)", "r²SCAN conventional cell's edges in Å, and its angles": [4.779, 8.228, 8.522, 90.0, 90.0, 90.0]}, "face": "An ideal cut, bare and relaxed, with no search for a reconstruction or segregation. It has Si and Ti outermost.", "method": "Plane-wave PAW DFT, in a periodic slab of 96 atoms, 8.3 Å thick, with its lowest layers held, about 15 Å of vacuum and a dipole correction, at the perfect crystal's lattice at 0 K, with no spin–orbit coupling or zero-point energy. The learned potential PET-MAD proposed the starting structures, and gives none of the values. Structures and vibrations are r²SCAN's, without spin, with 0.25 eV of Gaussian smearing and k-points about 0.23 Å⁻¹ apart. Energies are single points on an interpolated mesh that is twice as fine, extrapolated from 0.15 eV of smearing to none, each with a search for lower electronic and magnetic states at 0.38 Å⁻¹. PBEsol and RPBE take those structures, scaled to their own volumes of the crystal. The smooth cutoff's middle is 360 eV in r²SCAN and 360 eV in the others. The vibrations of the saddle of hop 5, the saddle of hop 7, the saddle of hop 8 and the saddle of hop 10 were run separately, in 26 minutes on an H100, and aren't among its listed runs.", "lab_check": "This method missed its lab check. The main method differed from 11 measured barriers of a metal's own adatom, on faces of Al, Cu, Ir, Rh and W, by 22% on average (9 too high), and gave no value for 1 more. Our limit for passing is 20%. Vacancies, formation energies and compounds' faces are unchecked.", "our_tests": "In r²SCAN, on pure metals, larger slabs moved 47 defects' easiest barriers on average by 5% of their mean size (0.29 eV at most, and 8 by over 10%), their formation energies by 10% (0.22 eV, and 22), and 39 activation energies by 4% (0.28 eV, and 7). Denser k-points moved barriers and activation energies by under 1% on average, and δD's prefactor by up to twofold. Compounds' faces weren't tested so. A search can miss a lower form or route. ", "about": "As this defect travels it carries 1 Si atom with it. A migration barrier is the highest saddle of the lowest route found on which the defect advances without end, over the lowest form that has the same atoms, which needn't lie on that route. How much it carries depends on its number too, so the activation energy adds its formation energy, with atoms taken from or given to the bulk. That is an effective energy at 300 °C, with the chemical potentials that the bulk's single defects set at the exact composition. δD is its number per area in equilibrium, with its vibrations' entropy, times its diffusion coefficient and an atom's volume, on a terrace with no steps or thermal expansion. Neither δD nor the activation energy is given where it forms for under 0.15 eV in this slab, since a face with so cheap a defect wouldn't stay as it was cut. Rates are from classical harmonic transition-state theory, with the forms in equilibrium with each other, and are poor for barriers under about 0.15 eV. All methods use r²SCAN's vibrations of all the free atoms, in which any mode under 1.0 THz counts as that, but for a saddle's unstable one. Diffusion is that of a walk on the listed hops. A hop with no prefactor of its own takes that of r²SCAN's limiting one, and a form with no vibrations of its own takes the entropy of r²SCAN's lowest. The walk's count of parallel paths can be threefold off. The temperatures stand for a working chip, an accelerated test and the hottest step in making its wiring, at zero pressure. The current's force isn't calculated here. Lengths are in Å, volumes in Å³, charges in e and moments in μB. Bader charges are rough, and are left out where the program found their basins unstable.", "search": {"about": "The potential tried the extra atom's hops, alone and in exchange with a neighbour. The defect could have at most two further misplaced atoms or empty sites, within about 5 Å, and no deeper than 1.6 Å. That width left out its displaced neighbours. A second search, from another seed, went on from the first. It sought no saddle over 7 eV. r²SCAN screened the likely hops by single points, and refined the lowest routes by climbing-image elastic bands.", "on the potential": {"forms": 27, "elastic bands": 1331}, "in r²SCAN": {"single points": 42, "relaxations": 11, "elastic bands": 15}}, "supercell": [[11.8455, 0.0, 0.0], [0.4161, 11.8382, 0.0], [0.0, 0.0, 23.0]], "top layers of the clean face, in r²SCAN": {"Si": {"mean Bader charge": -0.62, "mean moment": 0.0}, "Ti": {"mean moment": 0.0}}, "forms, with energies over each method's lowest": [{"form": 1, "energy, eV": {"r²SCAN": 0.0, "PBEsol": 0.0, "RPBE": 0.0}, "in r²SCAN": {"parts": [{"part": "Si adatom", "height over the top": 0.79, "straight beneath": "Ti, 4.4 down", "neighbours": {"Si": "2 at 2.46, 2 at 2.52", "Ti": "2 at 2.81"}, "Bader charge": -0.42}], "other atoms far off any site, with that distance": [["Si", 0.68], ["Si", 0.68]], "structure": {"elements, in order": "Si24Ti12Si41Ti20", "positions": [[2.0328, 0.9618, 6.5], [4.098, 4.9573, 6.5], [3.994, 1.9978, 7.6947], [2.1368, 3.9213, 7.6947], [5.0982, 3.9213, 8.8893], [1.0326, 1.9978, 8.8893], [2.2408, 6.8809, 6.5], [4.306, 10.8764, 6.5], [4.202, 7.9169, 7.6947], [2.3448, 9.8404, 7.6947], [5.3062, 9.8404, 8.8893], [1.2406, 7.9169, 8.8893], [7.9556, 0.9618, 6.5], [10.0208, 4.9573, 6.5], [9.9168, 1.9978, 7.6947], [8.0596, 3.9213, 7.6947], [11.021, 3.9213, 8.8893], [6.9554, 1.9978, 8.8893], [8.1636, 6.8809, 6.5], [10.2288, 10.8764, 6.5], [10.1248, 7.9169, 7.6947], [8.2676, 9.8404, 7.6947], [11.229, 9.8404, 8.8893], [7.1634, 7.9169, 8.8893], [0.104, 2.9596, 6.5], [0.0, 0.0, 7.6947], [2.9614, 0.0, 8.8893], [0.3121, 8.8787, 6.5], [0.208, 5.9191, 7.6947], [3.1694, 5.9191, 8.8893], [6.0268, 2.9596, 6.5], [5.9228, 0.0, 7.6947], [8.8842, 0.0, 8.8893], [6.2348, 8.8787, 6.5], [6.1308, 5.9191, 7.6947], [9.0922, 5.9191, 8.8893], [1.1197, 4.9372, 10.0797], [5.0066, 0.9657, 10.0501], [2.0382, 0.9352, 11.3012], [4.0937, 4.9923, 11.2471], [4.0408, 1.9619, 12.486], [2.2505, 3.8741, 12.416], [5.0767, 4.0483, 13.6323], [1.2136, 1.9324, 13.8114], [1.2935, 4.3787, 14.5939], [5.0911, 0.7273, 14.9267], [1.3283, 10.8618, 10.0806], [5.2114, 6.9064, 10.0438], [2.2414, 6.8544, 11.2953], [4.3101, 10.8877, 11.275], [4.2129, 7.8948, 12.4833], [2.4554, 9.8003, 12.4285], [5.2857, 9.9331, 13.6996], [1.3912, 7.8364, 13.771], [1.4698, 10.3376, 14.5931], [5.277, 6.8705, 14.875], [7.0467, 4.9534, 10.0501], [10.9338, 0.9818, 10.0797], [7.9601, 0.9266, 11.2471], [10.0154, 4.9839, 11.3012], [9.8023, 2.0452, 12.4158], [8.0132, 3.9572, 12.486], [10.8407, 3.9878, 13.8119], [6.9774, 1.8688, 13.6334], [6.9612, 5.1909, 14.9265], [10.761, 1.5423, 14.5929], [7.2583, 10.851, 10.0437], [11.1413, 6.8956, 10.0805], [8.1595, 6.8699, 11.2752], [10.2287, 10.9027, 11.2949], [10.0152, 7.9568, 12.429], [8.2569, 9.8627, 12.4831], [11.0787, 9.9194, 13.7694], [7.1848, 7.8249, 13.6986], [7.1944, 10.889, 14.8738], [10.9997, 7.4185, 14.5945], [6.0258, 2.9591, 15.6249], [3.0687, 2.9405, 10.0789], [0.104, 2.9594, 11.3733], [-0.0006, 0.0204, 12.5725], [2.9633, -0.0005, 13.6815], [3.3248, 2.8577, 14.8557], [3.2673, 8.8704, 10.0728], [0.3121, 8.8787, 11.3603], [0.2086, 5.899, 12.5726], [3.1625, 5.8996, 13.654], [3.4299, 8.7733, 14.8283], [8.9849, 2.9787, 10.0788], [6.0269, 2.9594, 11.265], [5.9325, -0.0212, 12.4277], [8.8926, 0.0191, 13.654], [8.7286, 3.0625, 14.8551], [9.2024, 8.8869, 10.0727], [6.2349, 8.8788, 11.3], [6.1208, 5.9405, 12.428], [9.0903, 5.9197, 13.6817], [9.0404, 8.9838, 14.8281]]}}}, {"form": 2, "energy, eV": {"r²SCAN": 0.43, "PBEsol": 0.5, "RPBE": 0.42}, "in r²SCAN": {"parts": [{"part": "Si adatom", "height over the top": 0.78, "straight beneath": "no atom", "neighbours": {"Si": "1 at 2.37, 1 at 2.40, 1 at 2.42", "Ti": "1 at 2.60, 1 at 2.72"}}]}}, {"form": 3, "energy, eV": {"r²SCAN": 0.48, "PBEsol": 0.45, "RPBE": 0.43}, "in r²SCAN": {"parts": [{"part": "Si adatom", "height over the top": 0.74, "straight beneath": "no atom", "neighbours": {"Si": "2 at 2.39, 1 at 2.41", "Ti": "1 at 2.60, 1 at 2.73"}}]}}, {"form": 4, "energy, eV": {"r²SCAN": 0.61, "PBEsol": 0.57, "RPBE": 0.57}, "in r²SCAN": {"parts": [{"part": "Si adatom", "height over the top": 0.77, "straight beneath": "no atom", "neighbours": {"Si": "2 at 2.39, 1 at 2.41", "Ti": "1 at 2.60, 1 at 2.73"}}]}}, {"form": 5, "energy, eV": {"r²SCAN": 1.2, "PBEsol": 1.11, "RPBE": 1.05}, "in r²SCAN": {"parts": [{"part": "Si adatom", "straight beneath": "Ti, 2.6 down", "neighbours": {"Si": "2 at 2.53", "Ti": "1 at 2.56, 2 at 2.83"}}], "other atoms far off any site, with that distance": [["Si", 0.61], ["Si", 0.61]]}}, {"form": 6, "energy, eV": {"PBEsol": 1.16, "RPBE": 1.1}, "in r²SCAN": {"parts": [{"part": "Si adatom", "height over the top": 1.08, "straight beneath": "no atom", "neighbours": {"Si": "1 at 2.47, 1 at 2.60, 1 at 2.95", "Ti": "1 at 2.51, 1 at 2.52"}}], "other atoms far off any site, with that distance": [["Si", 0.65]]}}, {"form": 7, "energy, eV": {"PBEsol": 1.44, "RPBE": 1.28}, "in r²SCAN": {"parts": [{"part": "Si adatom", "height over the top": 1.36, "straight beneath": "Ti, 2.7 down", "neighbours": {"Si": "1 at 2.34, 1 at 2.41", "Ti": "1 at 2.70, 1 at 2.83, 1 at 2.99"}}], "other atoms far off any site, with that distance": [["Si", 1.98]]}}], "hops, with energies likewise": [{"hop": 1, "from form": 4, "to form": 2, "moves": ["Si goes 0.59 Å", "Si goes 0.57 Å"], "saddle, eV": {"r²SCAN": 0.61, "PBEsol": 0.56, "RPBE": 0.56}}, {"hop": 2, "from form": 3, "to form": 2, "moves": ["Si goes 0.77 Å", "Si goes 0.76 Å", "Si goes 0.69 Å", "Si goes 0.57 Å"], "saddle, eV": {"r²SCAN": 0.62, "PBEsol": 0.56, "RPBE": 0.57}, "note": "To within 0.15 Å, its saddle is also that of hop 3, and they share its rate in the diffusion."}, {"hop": 3, "from form": 4, "to form": 3, "moves": ["Si goes 0.61 Å", "Si goes 0.47 Å"], "saddle, eV": {"r²SCAN": 0.63, "PBEsol": 0.56, "RPBE": 0.57}, "note": "To within 0.15 Å, its saddle is also that of hop 2, and they share its rate in the diffusion."}, {"hop": 4, "from form": 3, "to form": 1, "moves": ["Si goes 2.23 Å"], "saddle, eV": {"r²SCAN": 0.99, "PBEsol": 0.9, "RPBE": 0.87}}, {"hop": 5, "from form": 6, "to form": 3, "moves": ["Si goes 1.42 Å"], "saddle, eV": {"PBEsol": 1.14, "RPBE": 1.1}, "r²SCAN Vineyard prefactor from form 1, THz": 62.0}, {"hop": 6, "from form": 5, "to form": 2, "moves": ["Si goes 2.02 Å"], "saddle, eV": {"PBEsol": 1.39, "RPBE": 1.27}, "r²SCAN Vineyard prefactor from form 1, THz": 33.0}, {"hop": 7, "from form": 6, "to form": 5, "moves": ["Si goes 0.95 Å", "Si goes 0.88 Å", "Si goes 0.71 Å"], "saddle, eV": {"r²SCAN": 1.39}, "r²SCAN Vineyard prefactor from form 1, THz": 86.0, "note": "To within 0.15 Å, its saddle is also that of hop 8, and they share its rate in the diffusion."}, {"hop": 8, "from form": 5, "to form": 3, "moves": ["Si goes 2.06 Å"], "saddle, eV": {"r²SCAN": 1.39}, "r²SCAN Vineyard prefactor from form 1, THz": 86.0, "note": "To within 0.15 Å, its saddle is also that of hop 7, and they share its rate in the diffusion."}, {"hop": 9, "from form": 7, "to form": 5, "moves": ["Si goes 1.43 Å, from off the sites to Si's site"], "saddle, eV": {"r²SCAN": 1.41, "PBEsol": 1.39, "RPBE": 1.28}}, {"hop": 10, "from form": 3, "to form": 1, "moves": ["Si goes 2.21 Å, from Si's site to off the sites", "Si goes 1.96 Å, from off the sites to Si's site"], "saddle, eV": {"r²SCAN": 1.47, "PBEsol": 1.4, "RPBE": 1.33}, "r²SCAN Vineyard prefactor from form 1, THz": 40.0}], "directions": {"along [0-11]": {"note": "In r²SCAN the lowest routes run no nearer than 46° to this direction, and count by their component. To go straight that way takes a higher hop.", "the hops in one period of r²SCAN's route, each in some orientation and sense": [6, 2, 4, 4, 2, 6], "limiting hop": {"r²SCAN": 6, "PBEsol": 8, "RPBE": 7}, "limiting saddle, in r²SCAN": {"moving atoms": [{"element": "Si", "off the straight line": 0.36, "neighbours": {"Si": "1 at 2.47, 1 at 2.64, 1 at 2.65", "Ti": "1 at 2.52, 1 at 2.56"}, "Bader charge": -0.43}], "structure": {"elements, in order": "Si24Ti12Si41Ti20", "positions": [[2.0328, 0.9618, 6.5], [4.098, 4.9573, 6.5], [3.994, 1.9978, 7.6947], [2.1368, 3.9213, 7.6947], [5.0982, 3.9213, 8.8893], [1.0326, 1.9978, 8.8893], [2.2408, 6.8809, 6.5], [4.306, 10.8764, 6.5], [4.202, 7.9169, 7.6947], [2.3448, 9.8404, 7.6947], [5.3062, 9.8404, 8.8893], [1.2406, 7.9169, 8.8893], [7.9556, 0.9618, 6.5], [10.0208, 4.9573, 6.5], [9.9168, 1.9978, 7.6947], [8.0596, 3.9213, 7.6947], [11.021, 3.9213, 8.8893], [6.9554, 1.9978, 8.8893], [8.1636, 6.8809, 6.5], [10.2288, 10.8764, 6.5], [10.1248, 7.9169, 7.6947], [8.2676, 9.8404, 7.6947], [11.229, 9.8404, 8.8893], [7.1634, 7.9169, 8.8893], [0.104, 2.9596, 6.5], [0.0, 0.0, 7.6947], [2.9614, 0.0, 8.8893], [0.3121, 8.8787, 6.5], [0.208, 5.9191, 7.6947], [3.1694, 5.9191, 8.8893], [6.0268, 2.9596, 6.5], [5.9228, 0.0, 7.6947], [8.8842, 0.0, 8.8893], [6.2348, 8.8787, 6.5], [6.1308, 5.9191, 7.6947], [9.0922, 5.9191, 8.8893], [1.1238, 4.9447, 10.0603], [5.0119, 0.9706, 10.065], [1.9978, 0.9439, 11.2669], [4.0812, 4.9789, 11.2814], [3.8612, 2.0233, 12.3764], [2.1149, 3.9416, 12.5], [4.9931, 4.1876, 14.0199], [1.1281, 1.9478, 13.6586], [1.1354, 5.0432, 14.9637], [4.9216, 1.5715, 14.4842], [1.3293, 10.8616, 10.0519], [5.2203, 6.8995, 10.0762], [2.2481, 6.8784, 11.2481], [4.3113, 10.8946, 11.2845], [4.2024, 7.9548, 12.4862], [2.3787, 9.839, 12.4266], [5.1009, 9.9353, 13.7297], [1.2336, 7.9101, 13.6539], [1.4167, 10.5036, 14.6269], [5.0065, 6.9684, 14.8969], [7.0415, 4.9421, 10.0799], [10.9302, 0.9876, 10.0549], [7.9604, 0.9313, 11.2796], [10.02, 4.9611, 11.2894], [9.8525, 2.0202, 12.4514], [8.056, 3.9181, 12.5025], [11.0242, 3.9431, 13.7481], [7.1296, 1.9027, 13.6995], [7.1447, 4.8067, 14.8288], [10.8477, 1.3684, 14.6245], [7.2578, 10.8571, 10.0674], [11.1435, 6.8772, 10.0598], [8.1533, 6.8539, 11.3331], [10.2484, 10.9008, 11.2649], [10.1428, 7.8502, 12.4704], [8.4547, 9.7751, 12.3892], [11.1268, 9.8757, 13.6629], [7.2371, 7.3271, 14.3716], [7.3356, 10.1535, 14.4365], [11.299, 6.8221, 14.8789], [3.5612, 5.2751, 15.9689], [3.066, 2.9575, 10.0746], [0.0941, 2.9613, 11.3214], [-0.0045, -0.0034, 12.5177], [2.9539, 0.0344, 13.6711], [2.9493, 3.067, 14.9083], [3.2821, 8.8911, 10.0622], [0.3106, 8.8821, 11.2939], [0.227, 5.9003, 12.4581], [3.1032, 5.9702, 13.5499], [3.228, 8.8019, 14.8307], [8.9806, 2.9563, 10.0734], [6.0295, 2.9464, 11.3258], [5.9251, -0.0067, 12.5163], [8.8884, -0.032, 13.6883], [8.9875, 3.0077, 14.8298], [9.1982, 8.8578, 10.0805], [6.2382, 8.8905, 11.3466], [6.0974, 5.9076, 12.5244], [9.1696, 5.8675, 13.6879], [9.3022, 8.677, 14.8044]]}}}, "across [0-11]": {"note": "In r²SCAN the lowest routes run no nearer than 44° to this direction, and count by their component. To go straight that way takes a higher hop.", "the hops in one period of r²SCAN's route, each in some orientation and sense": [6, 2, 4, 4, 2, 6], "limiting hop": {"r²SCAN": 6, "PBEsol": 8, "RPBE": 7}}}, "for reference, copper's adatom on (111), calculated alike": {"migration barrier, eV": {"r²SCAN": 0.05, "PBEsol": 0.05, "RPBE": 0.05}, "activation energy, with its formation, eV": {"r²SCAN": 0.94, "PBEsol": 0.99, "RPBE": 0.75}}, "doubts": ["In r²SCAN the Ti vacancy on (100) forms for under 0.15 eV, so in equilibrium this face wouldn't stay as it was cut.", "Some of these results are doubtful; see the notes after them."], "notes_on_the_results": {"doubts": ["The potential's search left paths untried or unsettled that might be lower.", "In r²SCAN the Si adatom on (100) forms for under 0.15 eV, so in equilibrium this face wouldn't stay as it was cut.", "In r²SCAN the Ti adatom on (100) forms for under 0.15 eV, so in equilibrium this face wouldn't stay as it was cut."]}, "run_times": ["r²SCAN relaxation of the crystal, and its stresses in each functional, in the DFT code (6 atoms): 114 s on 16 vCPUs (AMD EPYC).", "r²SCAN relaxation of the clean face in the DFT code (24 atoms): 25 s on 16 vCPUs (AMD EPYC).", "r²SCAN relaxation, 17 runs (96 to 97 atoms): 9 to 23 s each on one H100.", "r²SCAN single point, with a search for lower electronic states, in the DFT code, 18 runs (96 to 97 atoms): 28 to 50 s each on one H100.", "PBEsol single point, with a search for lower electronic states, in the DFT code, 18 runs (96 to 97 atoms): 13 to 34 s each on one H100.", "RPBE single point, with a search for lower electronic states, in the DFT code, 18 runs (96 to 97 atoms): 13 to 25 s each on one H100.", "r²SCAN vibrations in the DFT code (96 atoms): 58 s on one H100.", "search for forms and paths on a learned potential (97 atoms): 9,500 s on 16 vCPUs (AMD EPYC).", "r²SCAN single points on proposed structures in the DFT code, 8 runs (97 atoms): 13 to 30 s each on one H100.", "r²SCAN climbing-image elastic band in the DFT code, 21 runs (97 atoms): 20 to 53 s each on one H100.", "r²SCAN vibrations, for some of the atoms, in the DFT code, 7 runs (97 atoms): 62 to 101 s each on one H100.", "search for forms and paths on a learned potential (97 atoms): 5,734 s on 32 vCPUs (AMD EPYC)."]}